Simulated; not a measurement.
{"formula": "Ga7AlAs8", "space_group": "F-43m", "property": "a dopant's or impurity's charge states, levels and formation energy", "of": {"defect": "interstitial Co"}, "series": ["Guests between the atoms in Ga7AlAs8 (F-43m)", "Co between the atoms in different crystals"], "results": {"r²SCAN": {"method": {"name": "r²SCAN supercell at one k-point, searched from several starting structures in PBEsol, corrected for its size, and set against HSE06's band edges, with the energies of the states that are stable or nearly so from a larger supercell of 128 atoms at four k-points", "program": "VASP 6.6.1 for the supercells and the alignment of the band edges, and our DFT code for the host's permittivities, gap in HSE06 and competing phases, with our own scripts for the search, the relaxations and the size correction", "known_error": "As it's run here, against 10 measured levels of interstitials (all in Si or Ge), this method was 0.08 eV off on average, or 7% of the gap (18% at worst), where guessing mid-gap is 27% off. Any that it didn't find in the gap (2) count as at its edge. That passed our mark. The tests of the method as it's run here weren't blind: the calculation, and our rules for which values count, were refined after results on those cases had been seen, though nothing was fitted to them. Formation energies were checked only for 8 interstitial 3d metals in Si, and were 0.43 eV (16%) from measured ones on average, and mostly too low.", "formation_energies": "They are VASP's, all lowered by 0.04 eV, which is our DFT code's difference from it on single points at a charge of +1, each with its own elements. That is because VASP's PAW files here are lighter."}, "values": {"host_band_gap_in_HSE06_eV": 1.48, "stable_charges": [1, 0], "transition_levels": [{"charges": "+1/0", "above_valence_band_eV": 1.32, "below_conduction_band_eV": 0.17}], "formation_energy_with_fermi_level_at_valence_band_top_eV": {"+1": 1.26, "0": 2.58, "-1": 4.3}, "formation_energy_with_fermi_level_in_mid_gap_eV": 2.01, "growth_for_these_energies": {"favours_the_defect": "most", "chemical_potentials_from_elements_at_0_K_eV": {"Co": -0.19}, "in_equilibrium_with": ["solid CoAs₂ from the Materials Project", "solid CoAl from the Materials Project", "solid AlAs from the Materials Project"]}, "unpaired_electrons": {"+1": 2, "0": 1}, "capture_of_a_carrier": {"check_of_the_relaxation_energy": {"method": "r²SCAN in VASP, on its own structures, corrected for each cell's size", "in_the_first_supercell_at_one_k_point_eV": 0.49}, "charge_before": 0, "captures": "hole", "zero_phonon_line_eV": 1.32, "relaxation_energy_eV": 0.49, "mean_phonon_energy_meV": null, "huang_rhys_factor": null, "classical_barrier_to_nonradiative_capture_eV": null, "emission_peak_if_radiative_eV": 0.83, "emission_width_at_300_K_eV": null}}, "bader_charges": {"method": "Bader's partition of r²SCAN's density in our DFT code, on VASP's structures and spins, in units of e. They are usually much smaller than formal charges.", "by_the_cell's_charge": {"+1": {"guest": 0.33, "nearest_neighbours": [{"element": "Ga", "count": 3, "mean_charge": 0.72, "in_the_perfect_crystal": 0.77}, {"element": "Al", "count": 1, "mean_charge": 2.11, "in_the_perfect_crystal": 2.1}, {"element": "As", "count": 6, "mean_charge": -0.93, "in_the_perfect_crystal": -0.94}]}, "0": {"guest": 0.15, "nearest_neighbours": [{"element": "Ga", "count": 3, "mean_charge": 0.69, "in_the_perfect_crystal": 0.77}, {"element": "As", "count": 3, "mean_charge": -1.1, "in_the_perfect_crystal": -1.11}]}}}, "second_code": {"method": "Our DFT code repeated the stable states in r²SCAN as single points on VASP's structures and spins, with its own PAW files and its own energies of the elements. It then searched each for a lower electronic state, with the spin free and the atoms held. The structures, the band edges, any change in a larger supercell and any hydrogen-like estimate are taken from the first calculation, so those aren't checked.", "levels_above_valence_band": {"(+1/0)": {"VASP_eV": 1.32, "dft_eV": 1.35, "difference_as_percent_of_the_gap": 2.0}}, "formation_energy_from_the_elements_in_mid_gap": {"VASP_eV": 1.86, "dft_eV": 1.82, "difference_as_percent": -2.0}, "search_by_charge": {"+1": "It found no state more than 0.05 eV lower.", "0": "It found no state more than 0.05 eV lower."}}}, "HSE06": {"method": {"name": "HSE06 supercell at one k-point, with the atoms relaxed from where r²SCAN left them after a search in PBEsol, and corrected for its size, with r²SCAN's changes of energy in a larger supercell of 128 atoms at four k-points", "program": "Our DFT code, after the semilocal runs in VASP 6.6.1, with our own scripts for the search, the relaxations and the size correction", "known_error": "As it's run here, against 9 measured levels of interstitials (all in Si or Ge), this method was 0.13 eV off on average, or 12% of the gap (28% at worst), where guessing mid-gap is 26% off. Any that it didn't find in the gap (2) count as at its edge. That missed our pass mark, since it lacked over a fifth of the levels. It gave no value for 1 more. The tests of the method as it's run here weren't blind: the calculation, and our rules for which values count, were refined after results on those cases had been seen, though nothing was fitted to them."}, "values": {"host_band_gap_eV": 1.48, "stable_charges": [1, 0], "further_charges_may_be_stable": true, "transition_levels": [{"charges": "+1/0", "above_valence_band_eV": null, "below_conduction_band_eV": null}]}}, "DD-RSH-CAM": {"method": {"name": "DD-RSH-CAM supercell at one k-point, with the atoms relaxed from where r²SCAN left them after a search in PBEsol, and also from where the other hybrid did, and corrected for its size, with r²SCAN's changes of energy in a larger supercell of 128 atoms at four k-points", "program": "Our DFT code, after the semilocal runs in VASP 6.6.1, with our own scripts for the search, the relaxations and the size correction", "known_error": "As it's run here, against 9 measured levels of interstitials (all in Si or Ge), this method was 0.23 eV off on average, or 20% of the gap (54% at worst), and mostly too high, where guessing mid-gap is 26% off. Any that it didn't find in the gap (2) count as at its edge. That missed our pass mark, since it lacked over a fifth of the levels. It gave no value for 1 more. The tests of the method as it's run here weren't blind: the calculation, and our rules for which values count, were refined after results on those cases had been seen, though nothing was fitted to them."}, "values": {"host_band_gap_eV": 1.71, "stable_charges": [1, 0], "further_charges_may_be_stable": true, "transition_levels": [{"charges": "+1/0", "above_valence_band_eV": null, "below_conduction_band_eV": null}]}}}, "formation_energy_from_the_elements_in_mid_gap": {"about": "The guest comes from its element at 0 K, and any atom that it replaces returns to its own, so no compound limits their chemical potentials. The Fermi level is in the middle of HSE06's gap, and each method has its own lowest charge there. The elements have r²SCAN's structures and magnetic orders in each method, but for weak moments and moves worth under 0.05 eV, and any change that r²SCAN found in a larger supercell is added in each, except as the notes on HSE06 say. Unless it's noted otherwise, the r²SCAN and rev-vdW-DF2 values are VASP's, shifted by our DFT code's difference from it on single points in r²SCAN. The HSE06 value comes from the same code and supercells as its levels, with no dispersion forces. The rev-vdW-DF2 value comes from single points in VASP on r²SCAN's structures and spins, at each charge within 0.5 eV of the lowest in r²SCAN. HSE06's and rev-vdW-DF2's formation energies haven't been checked against measurements.", "r²SCAN": {"program": "VASP, shifted towards our DFT code", "charge": 1, "energy_eV": 1.82}, "HSE06": {"no_value": "It isn't settled in this method."}, "rev-vdW-DF2": {"program": "VASP, shifted towards our DFT code", "charge": 1, "energy_eV": 2.18}, "agreement": {"on_the_sign": "they agree", "spread_eV": 0.36, "spread_as_percent_of_the_mean_size": 18}}, "explaining_quantities": {"about": "These are for the first supercell, and the charges that came out stable, except those whose energy is only an estimate. Each functional relaxes from the last one's structure, and stops once it's predicted to gain under 8 meV more (16 in r²SCAN, after its first step), so distances may be a few hundredths of an Å off its own minimum, or still the last one's. One k-point can split bonds that should be equal, by as much as 6% for a soft centre in a narrow gap, and so a splitting of that size doesn't show a real distortion. A guest's move off its site may be false too. Orbitals are Kohn–Sham ones at the supercell's one k-point, which misses the band edges, and count from that functional's own valence-band top with no correction for the cell's charge, so they aren't transition levels. The nearest atoms needn't all be bonded.", "host_band_edges_on_r²SCAN's_structure_with_the_mean_potentials_aligned": {"r²SCAN": {"valence_band_top_eV": 0.0, "conduction_band_bottom_eV": 1.06}, "HSE06": {"valence_band_top_eV": -0.17, "conduction_band_bottom_eV": 1.31}}, "host_static_permittivity_in_r²SCAN_principal_values": [13.1, 13.1, 13.1], "r²SCAN": {"moments_and_shares": "within VASP's atomic spheres", "by_charge": {"+1": {"nearest_atoms_Å": {"Al": [2.5], "Ga": [2.53, 2.55, 2.6], "As": [2.75, 2.76, 2.82, 2.84, 2.89, 2.91]}, "largest_move_of_a_host_atom_Å": 0.11, "the_cell's_moment_μB": 2, "moment_on_the_guest_μB": 1.81, "highest_filled_orbital": {"eV": -0.21, "percent_on_the_guest": 7}, "lowest_empty_orbital": {"eV": 1.46, "percent_on_the_guest": 7}}, "0": {"nearest_atoms_Å": {"As": [2.41, 2.42, 2.43], "Ga": [2.41, 2.43, 2.47]}, "largest_move_of_a_host_atom_Å": 0.09, "the_cell's_moment_μB": 1, "moment_on_the_guest_μB": 1.2, "highest_filled_orbital": {"eV": 0.7, "percent_on_the_guest": 63}, "lowest_empty_orbital": {"eV": 1.59, "percent_on_the_guest": 32}}}}, "HSE06": {"moments_and_shares": "Hirshfeld's and Voronoi's, in our DFT code", "by_charge": {"+1": {"is_settled": false, "nearest_atoms_Å": {"Al": [2.52], "Ga": [2.55, 2.57, 2.61], "As": [2.76, 2.77, 2.82, 2.83, 2.88, 2.89]}, "largest_move_of_a_host_atom_Å": 0.12, "the_cell's_moment_μB": 2, "moment_on_the_guest_μB": 1.85, "highest_filled_orbital": {"eV": -0.26, "percent_on_the_guest": 1}, "lowest_empty_orbital": {"eV": 1.87, "percent_on_the_guest": 5}}}}, "DD-RSH-CAM": {"moments_and_shares": "Hirshfeld's and Voronoi's, in our DFT code", "by_charge": {"+1": {"is_settled": false, "nearest_atoms_Å": {"Al": [2.53], "Ga": [2.57, 2.58, 2.62], "As": [2.77, 2.78, 2.82, 2.83, 2.88, 2.89]}, "largest_move_of_a_host_atom_Å": 0.12, "the_cell's_moment_μB": 2, "moment_on_the_guest_μB": 1.96, "highest_filled_orbital": {"eV": -0.26, "percent_on_the_guest": 1}, "lowest_empty_orbital": {"eV": 1.98, "percent_on_the_guest": 8}}}}}, "structure": {"host": {"relaxed_in": "r²SCAN", "relaxed_by": "our DFT code", "cell": {"a": 11.34}, "sites": [["Ga", "4a", 0, 0, 0], ["Ga", "24g", 0.0002, 0.25, 0.25], ["Al", "4b", 0.5, 0.5, 0.5], ["As", "16e", 0.3751, 0.3751, 0.3751], ["As", "16e", 0.875, 0.875, 0.875]], "starting_structure": "an ordered model of a disordered alloy, made by putting other elements into a structure from the Materials Project or the Crystallography Open Database and relaxing it with the learned potential PET-OMat"}, "defect_in_r²SCAN": {"supercell_vectors_Å": [[0.0, 11.34, 0.0], [-11.34, 0.0, 0.0], [0.0, 0.0, 11.34]], "the_16_nearest_atoms_from_the_guest_by_charge_Å": {"+1": [["Al", -1.41, -1.43, -1.49], ["Ga", -1.39, 1.53, 1.46], ["Ga", 1.55, -1.41, 1.46], ["Ga", 1.52, 1.51, -1.47], ["As", -2.75, 0.05, -0.02], ["As", 0.07, -2.76, -0.02], ["As", 0.07, 0.05, 2.82], ["As", 0.05, 0.04, -2.83], ["As", 0.07, 2.89, -0.02], ["As", 2.91, 0.06, -0.01], ["Ga", -4.17, -1.37, 1.41], ["Ga", -1.36, -4.19, 1.41], ["Ga", -4.17, 1.49, -1.45], ["Ga", -1.36, -1.38, 4.24], ["Ga", 1.5, -4.19, -1.45], ["Ga", -1.35, 1.48, -4.27]], "0": [["As", -0.78, -0.76, 2.15], ["Ga", 0.69, -2.22, 0.66], ["As", 2.16, -0.73, -0.81], ["Ga", -2.23, 0.7, 0.66], ["As", -0.74, 2.17, -0.81], ["Ga", 0.69, 0.7, -2.26], ["As", 2.06, 2.07, 2.04], ["Ga", 0.66, 0.67, 3.5], ["Ga", 3.53, 0.68, 0.64], ["Ga", 0.67, 3.54, 0.64], ["As", -0.75, -3.59, -0.78], ["As", -3.6, -0.74, -0.78], ["Ga", -2.17, -2.16, -2.19], ["As", -0.75, -0.74, -3.62], ["As", 2.1, -3.58, 2.07], ["As", -3.59, 2.11, 2.07]]}}}, "notes": {"on all the methods": ["Charges from +3 to −1 were calculated, in a supercell of 64 atoms whose images lie 11.3 Å apart. There, at one mean-value k-point, away from Γ, VASP relaxed 176 defect structures with PBEsol, and then, with r²SCAN, the best at each charge that the defect held. A relaxation stops, often at its first step in the second functional, once it is predicted to gain under 4 meV more in the first or 8 meV in the second (16 after its first step), and that gain is counted. One that runs out of steps may have up to 50 meV left. The size correction (after Kumagai and Oba) uses a static permittivity of 13.1. Of the structures in PBEsol, 96 began from random places, at charges of +2, +1, 0 and −1, and two of these came to no usable end. An earlier best structure at each such charge was also relaxed further in PBEsol, towards a tolerance of 0.2 meV. Where PBEsol left other forms near the best there, the lowest few were relaxed in r²SCAN too. Last, nine in PBEsol began from the best structure of a nearby charge. That stage, with its finds carried to nearby charges, lowered the first supercell's own state by 0.20 eV at +2 and 0.36 eV at +1. Since the first supercell's size can decide between close structures, four more of them, at charges of 0 and −1, were relaxed in r²SCAN in a larger one too. So were two that came of relaxing a winner's structure at a nearby charge in the first supercell, at charges of +2 and +1. For the charge 0 such a structure lies 0.16 eV (11% of HSE06's gap) below the earlier choice there, and 0.03 eV above it in the first supercell. It takes that one's place in both cells. Of those, one gave no usable comparison. A structure that was replaced didn't go on to the hybrids, in which it could be the lower.", "Only its likeliest places and some random ones were calculated, so a lower one may have been missed.", "A guest that takes a host atom's site, and leaves that atom between the others, can count as this defect too, but the search often misses such forms. The values aren't compared with those of the two as separate defects, which may cost less.", "Only the nearest neighbours are listed, so longer bonds may be left out.", "Every value leaves out spin–orbit coupling, which in r²SCAN narrows the host's gap by 0.10 eV (10%).", "The host was relaxed with its symmetry kept. On a coarser k-mesh that both codes took, VASP's gap with the supercell's PAW files differs from our DFT code's in HSE06 by −0.015 eV (−1.0%), and in DD-RSH-CAM by −0.066 eV (−3.8%). The conduction-band bottom is set by our DFT code's gap, so depths below it from VASP's cells would change by as much against VASP's own.", "DD-RSH-CAM's share of exact exchange comes from the electronic permittivity in r²SCAN, and wasn't made self-consistent. Fitted to the screening in the random-phase approximation on r²SCAN's bands, its inverse range is 1.20 Å⁻¹.", "The search can still miss a lower structure. In 91 settled defects of a random sample, twelve further random starting structures at each charge that they held lowered the least energy at some Fermi level by over 0.1 eV in 11, in r²SCAN's first supercell. The median of those falls was 0.4 eV (17% of the gap), and the largest 1.9 eV. Counting unstable charges too, 27 of 424 states fell by over 0.1 eV. This record's search had one more round than was tested there, and how often that still misses a structure wasn't measured.", "At a charge of +2 and +1, the search's last stage replaced its earlier state, for a gain of under 0.5 eV. That earlier state could still be the lower in a larger supercell or a hybrid.", "To scale any error here, 0.1 eV is 6.7% of this crystal's gap in HSE06. The tests and other runs of ours that the methods' notes cite mostly used earlier builds of the programs."], "on r²SCAN": ["Aligned by the mean electrostatic potential, HSE06's valence-band top lies 0.17 eV below r²SCAN's, and its conduction-band bottom 0.25 eV above r²SCAN's, whose gap is 1.06 eV with the supercell's settings. Unless it is said below, a deep level stays put while those edges move, so its depth changes by that edge's shift.", "With r²SCAN, VASP also relaxed the states that are stable or nearly so in a larger supercell, of 128 atoms whose images lie 16.0 Å apart, and corrected them likewise. That changed their energies by 0.00 eV at +1, −0.15 eV at 0 and +0.06 eV at −1. In that cell they and the perfect crystal were last relaxed with four k-points in place of one, which by itself changed their energies by up to 0.03 eV. The results include those changes, while the structures and the relaxation that follows a capture are the first cell's. Any other charge takes the change of the nearest one that was repeated, or of that one's earlier structure where the larger cell chose another. Counting from the valence-band top, and with the structures that the larger cell chose, the first cell alone gave (+1/0) at 1.46 eV. A still larger cell might move (+1/0) by up to as much again, either way. For the charge 0 the larger cell seems to have fallen into a lower form. Relaxed again in r²SCAN from HSE06's structure, the first cell reaches a like one, 0.19 eV below its earlier state. So at that charge r²SCAN's structure, orbitals and any capture are that form's, as are any single points on it, while its energy is still the larger cell's.", "No negative state was found to be stable in the gap (though the crossing (0/−1) lies only 0.23 eV inside the conduction band).", "At a charge of +1, with two unpaired electrons and 93% of the atoms' spin on one Co, it has 1 Al at 2.50 Å, 3 Ga at 2.53 to 2.60 Å and 6 As at 2.75 to 2.91 Å. At a charge of 0, with one unpaired electron and 89% of the atoms' spin on one Co, it has 3 Ga at 2.41 to 2.47 Å and 3 As at 2.42 Å.", "These energies put the crystal 2 meV per atom above its competing phases of other formulas, which is within the functional's error, so it is taken as level with them, which narrows the chemical potentials' range or fixes them. From its element at 0 K, whatever else that would form, it costs 0.19 eV less.", "At a charge of 0 the defect can capture a hole from the valence-band top, which frees 1.32 eV. The atoms then rearrange, by 31.7 amu^½ Å in mass-weighted distance, and give 0.49 eV to phonons, so the emission peaks at 0.83 eV. Of that relaxation, 0.02 eV is the correction for the cell's size, mostly for the ions' polarisation beyond it. The motion and its forces are only those within the cell. An atom moves by 1.5 Å or more, even to the nearest copy of the final structure. Any error in HSE06's gap passes into these energies. So this capture's relaxation may include a step from one well to another, which one pair of parabolas doesn't describe, and no phonon energy, Huang–Rhys factor, barrier or width is given. This isn't the light of a transition within Co's own d or f shells, which wasn't calculated. In our tests of an earlier version of this method in GaN, emission peaks were 0.15 to 0.9 eV too low, or 4 to 26% of its gap.", "Where Co has a partly filled d or f shell, its levels are less sure, since r²SCAN misplaces such a shell.", "With the Fermi level at the valence-band top, the formation energy is 2.48 eV at a charge of +3. By these runs that charge is never stable, and in a larger cell the defect may not keep it.", "The chemical potentials rest on energies at 0 K in r²SCAN, by our DFT code, of the elements, the host and any competing phases, each relaxed within its symmetry and searched for lower magnetic states in small cells. Those phases were picked from lists of known and predicted crystals by earlier calculations and learned potentials' estimates, so one may have been missed. Unmeasured cells that seem to be only the host with a little of the guest weren't counted."], "on HSE06": ["Our DFT code then relaxed the perfect cell and five of the defect's structures in HSE06, on the same lattice. The perfect cell's atoms hardly moved. The valence-band top and the gap of 1.48 eV are HSE06's by our DFT code for the crystal's own cell, whose atoms were relaxed likewise, but on a k-mesh and with its symmetry kept. That hardly changed the gap.", "At each structure's end our DFT code searched for a lower electronic state, with the net spin free. The atoms were held in that search, so it can miss a state that is lower only once they have moved. At a charge of −1 it found a state 0.09 eV lower, with a net moment of 0.0 μB, which isn't counted, since a carrier is in a band or a wide orbital there, which gains too much by exchange with itself in so small a cell.", "With r²SCAN, VASP also relaxed the states that are stable or nearly so in a larger supercell, of 128 atoms whose images lie 16.0 Å apart, and corrected them likewise. That changed their energies by 0.00 eV at +1, −0.15 eV at 0 and +0.06 eV at −1. In that cell they and the perfect crystal were last relaxed with four k-points in place of one, which by itself changed their energies by up to 0.03 eV. HSE06 wasn't run in that cell, and its energies at those charges are given the same changes. A still larger cell might move a level by up to as much again, either way. Any other charge takes the change of the nearest one that was repeated, or of that one's earlier structure where the larger cell chose another. An exception is a charge of 0, where HSE06's energy is changed by +0.03 eV instead. There the larger cell seems to have fallen into a lower form that HSE06's cell already has, and whose gain would otherwise count twice. Relaxed in r²SCAN from HSE06's structure, and corrected likewise, the first cell too ends below its earlier energy, by at least the part that is left out.", "As the Fermi level rises through the gap, the defect's charge goes from +1 to 0. (+1/0) isn't settled: at a charge of 0, a further electron may well be held like the one before it, but this method can't show by how much. It isn't known whether the defect can turn negative.", "Counting from the valence-band top, the study from r²SCAN's energies, in the same gap, has (+1/0) at 1.32 eV.", "At a charge of +1, with two unpaired electrons and 92% of the atoms' spin on one Co, it has 1 Al at 2.52 Å, 3 Ga at 2.55 to 2.61 Å and 6 As at 2.76 to 2.89 Å.", "In HSE06 some of the charge is in a band at a charge of +3, so that state is left out.", "The defect's own relaxation in HSE06 gained 0.02 eV at +2, 0.02 eV at +1, 0.19 eV at 0 and 0.01 eV at −1.", "Where Co has a partly filled d or f shell, its levels are less sure, since its starting structures and spins come from semilocal functionals, and a hybrid too can misplace such a shell.", "These further numbers aren't settled. By HSE06's own states, at +3, +2, +1, 0 and −1, (+1/0) lies 0.25 eV inside the conduction band."], "on DD-RSH-CAM": ["Our DFT code then relaxed the perfect cell and six of the defect's structures in DD-RSH-CAM, on the same lattice. The perfect cell's atoms moved by up to 0.01 Å, which gained 0.00 eV, and the defect's structures were given the same moves beforehand. The valence-band top and the gap of 1.71 eV are DD-RSH-CAM's by our DFT code for the crystal's own cell, whose atoms were relaxed likewise, but on a k-mesh and with its symmetry kept. That hardly changed the gap. DD-RSH-CAM's share of exact exchange falls from 100% at short range to 9% at long range, which is the inverse of the crystal's electronic permittivity, and is half way between at 0.4 Å.", "At each structure's end our DFT code searched for a lower electronic state, with the net spin free. The atoms were held in that search, so it can miss a state that is lower only once they have moved. At a charge of −1 it found a state 1.84 eV lower, with a net moment of 2.0 μB, which isn't counted, since a carrier is in a band or a wide orbital there, which gains too much by exchange with itself in so small a cell.", "At a charge of 0 the defect was also relaxed from the structure and spin that it has in HSE06, which gave no clearly lower state that it holds tightly.", "With r²SCAN, VASP also relaxed the states that are stable or nearly so in a larger supercell, of 128 atoms whose images lie 16.0 Å apart, and corrected them likewise. That changed their energies by 0.00 eV at +1, −0.15 eV at 0 and +0.06 eV at −1. In that cell they and the perfect crystal were last relaxed with four k-points in place of one, which by itself changed their energies by up to 0.03 eV. DD-RSH-CAM wasn't run in that cell, and its energies at those charges are given the same changes. A still larger cell might move a level by up to as much again, either way. Any other charge takes the change of the nearest one that was repeated, or of that one's earlier structure where the larger cell chose another.", "As the Fermi level rises through the gap, the defect's charge goes from +1 to 0. (+1/0) isn't settled: at a charge of 0, a further electron may well be held like the one before it, but this method can't show by how much. It isn't known whether the defect can turn negative.", "Counting from the valence-band top, the study from r²SCAN's energies, in HSE06's gap of 1.5 eV, has (+1/0) at 1.32 eV. That puts (+1/0) 0.17 eV below HSE06's conduction-band bottom.", "At a charge of +1, with two unpaired electrons and 96% of the atoms' spin on one Co, it has 1 Al at 2.53 Å, 3 Ga at 2.57 to 2.62 Å and 6 As at 2.77 to 2.89 Å.", "In DD-RSH-CAM some of the charge is in a band at a charge of +3, so that state is left out.", "The defect's own relaxation in DD-RSH-CAM gained 0.13 eV at +2, 0.03 eV at +1, 0.17 eV at 0 and 0.15 eV at −1.", "Where Co has a partly filled d or f shell, its levels are less sure, since its starting structures and spins come from semilocal functionals, and a hybrid too can misplace such a shell.", "These further numbers aren't settled. By DD-RSH-CAM's own states, at +3, +2, +1, 0 and −1, (+1/0) lies 0.53 eV inside the conduction band. The energy of so spread an electron depends on the cell. At its one k-point, the perfect crystal's lowest empty level lies 0.39 eV above the conduction-band bottom, and the electron gains up to 0.15 eV by exchange with itself."]}, "run_times": ["HSE06 single point, with a search for lower states, in our DFT code (64 atoms): 649 s on 8 vCPUs (Intel Xeon).", "HSE06 relaxation, with a search for lower states, in our DFT code, 6 runs (64 to 65 atoms): 321 to 10,773 s each on 8 vCPUs (AMD EPYC, Intel Xeon).", "HSE06 band edges of the host in our DFT code, 2 runs (16 atoms): 48 to 56 s each on 16 vCPUs (Intel Xeon).", "HSE06 relaxation of the host's own cell in our DFT code (16 atoms): 37 s on 16 vCPUs (Intel Xeon).", "DD-RSH-CAM single point, with a search for lower states, in our DFT code (64 atoms): 719 s on 8 vCPUs (Intel Xeon).", "DD-RSH-CAM relaxation, with a search for lower states, in our DFT code, 7 runs (64 to 65 atoms): 286 to 20,522 s each on 8 vCPUs (AMD EPYC, Intel Xeon).", "DD-RSH-CAM band edges of the host in our DFT code, 2 runs (16 atoms): 64 to 87 s each on 16 vCPUs (AMD EPYC, Intel Xeon).", "DD-RSH-CAM relaxation of the host's own cell in our DFT code (16 atoms): 61 s on 8 vCPUs (AMD EPYC).", "HSE06 single point of a reference in our DFT code (2 atoms): 239 s on 8 vCPUs (AMD EPYC).", "r²SCAN single point, with a search for lower states, in our DFT code, 3 runs (64 to 65 atoms): 183 to 256 s each on 8 vCPUs (Intel Xeon).", "r²SCAN single point of a reference in our DFT code (2 atoms): 28 s on 8 vCPUs (AMD EPYC)."]}